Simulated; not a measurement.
{"formula": "Ca2Ni", "space_group": "C2/m", "property": "one free layer's structure and bands, and the energy to peel it off the crystal", "method": {"name": "r²SCAN+rVV10", "program": "dft", "known_error": "Layers with moments or a Hubbard U are all but untested against measurement, and in our tests of r²SCAN+rVV10 on others its exfoliation energies lay within the wide scatter of measurements for three crystals and 35% under the one measurement for a fourth, and of gapless layers only graphene has been compared, whose work function it put 0.3 eV too low."}, "notes": ["Those differ slightly, which adds to the error of any difference between the runs, and can by itself fail a check.", "The layer's values leave out spin–orbit coupling.", "The free layer keeps the order of spins that it has within the crystal, and no other was tried.", "r²SCAN can give a metal moments that the real one lacks, so the layer's may be false, and so may the bands that it has with them.", "The layer was relaxed with about 14 Å of vacuum between its images, keeping its symmetry, and wasn't tested for distortions or unstable vibrations. Its cell is converged to about 0.3% by its stress, with any steps made between relaxations in fixed cells.", "The space group and the ground state are the bulk crystal's, as are the sizes of the errors in the later notes, though their warnings about the method hold for the layer too."], "caution": "Some of these results are doubtful; see the notes after them.", "values": {"exfoliation_energy_meV_per_Å2": 60.8, "exfoliation_energy_meV_per_atom": 239, "layer_band_gap_eV": 0.0, "layer_states_at_fermi_level_per_eV_per_atom": 0.47, "layer_work_function_eV": 2.99, "layer_magnetic_order": "ferromagnetic", "layer_net_moment_μB_per_formula_unit": 0.11, "layer_thickness_between_outermost_nuclei_Å": 4.6, "layer_strain_when_freed_percent": {"least": -2.8, "greatest": 2.5}, "layer_spacing_in_the_crystal_Å": 7.27, "shortest_contact_between_layers_Å": 3.93}, "structure": {"free_layer": {"layer_group_in_its_standard_setting": "p2_1/m11", "cell": {"a": 4.077, "b": 5.763, "gamma": 90.0}, "columns": ["element", "x", "y", "height_Å"], "atoms": [["Ca", 0.25, 0.8739, -2.298], ["Ca", 0.75, 0.3669, -1.183], ["Ca", 0.25, 0.6331, 1.183], ["Ca", 0.75, 0.1261, 2.298], ["Ni", 0.75, 0.8989, -0.253], ["Ni", 0.25, 0.1011, 0.253]], "relaxed_in": "r²SCAN+rVV10"}, "bulk_crystal": {"cell": {"a": 14.822, "b": 3.979, "c": 5.928, "beta": 101.19}, "sites": [["Ca", "4i", 0.0893, 0, 0.2945], ["Ca", "4i", 0.3369, 0, 0.1772], ["Ni", "4i", 0.2632, 0, 0.6019]], "relaxed_in": "r²SCAN+rVV10", "starting_structure": "a calculated one from the Open Quantum Materials Database"}}, "ground_state": {"method": "r²SCAN+rVV10", "program": "dft", "energy_above_hull_meV_per_atom": 9, "magnetic_order": "ferromagnetic", "kind_of_order_is_decided_in_this_method": false}, "notes_on_the_results": {"notes": ["The shortest contact between the crystal's layers is Ca–Ca, which may be partly a chemical bond, unlike those in the van der Waals crystals of our tests.", "The remaining notes are on the crystal's structure and ground state.", "The magnetic order is undecided, since the lowest states are too close to rank with confidence. DFT often gives a metal weak moments that the real one lacks, so this one's may not be real."]}, "run_times": {"this_property": ["r²SCAN+rVV10 single point, 8 runs (6 atoms, spin-polarised): from 28 s (140 k-points, cell with vacuum) to 2.6 min (1,260 k-points) on 16 vCPUs (AMD EPYC), summing to 12 min.", "r²SCAN+rVV10 relaxation in a fixed cell, 5 runs (6 atoms, 140 k-points, spin-polarised, cell with vacuum): from 2.2 min (3 steps) to 4.1 min (5 steps) on 16 vCPUs (AMD EPYC), summing to 15 min.", "r²SCAN+rVV10 single point (6 atoms, 140 k-points, spin-polarised, cell with vacuum): 68 s on 16 vCPUs (AMD EPYC).", "r²SCAN+rVV10 single point with band energies (6 atoms, 140 k-points, bands at 168 k-points, spin-polarised, cell with vacuum): 85 s on 16 vCPUs (AMD EPYC).", "Together these used 7.7 vCPU-hours."]}}